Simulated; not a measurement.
{"formula": "RbCu2VS4", "space_group": "Ama2", "property": "relaxed structure and ground state", "method": {"name": "PBE", "program": "VASP 6.6.1", "in_general": "The crystal is relaxed with density functional theory in VASP, a plane-wave PAW code, using PBE, a GGA functional, with spin. DFT starts from a learned potential's guess (PET-MAD or PET-OMat) where that lies near the starting structure, and from the starting structure too where the guess goes far. A few collinear magnetic orders are tried wherever a moment survives, and the relaxation keeps the starting symmetry unless such an order lowers it. All this is at 0 K, for perfectly ordered crystals, without zero-point energy, spin–orbit coupling, a Hubbard U or long-range dispersion forces. VASP gives the energies, forces and stresses, and our own optimiser moves the atoms and the cell, with the stress corrected for the finite cutoff."}, "structure": {"cell": {"a": 7.536, "b": 18.741, "c": 5.436}, "sites": [["Rb", "4b", 0.25, 0.1829, 0], ["Cu", "4a", 0, 0, 0.2582], ["Cu", "4b", 0.25, 0.397, 0.2436], ["V", "4b", 0.25, 0.3951, 0.744], ["S", "4b", 0.25, 0.3017, 0.5087], ["S", "4b", 0.25, 0.4932, 0.5117], ["S", "8c", 0.012, 0.3953, 0.9775]], "relaxed_in": "PBE", "starting_structure": "a measured one from the Crystallography Open Database", "before_relaxation": {"space_group": "Ama2", "cell": {"a": 7.382, "b": 18.187, "c": 5.413}, "sites": [["Rb", "4b", 0.25, 0.1822, 0], ["Cu", "4a", 0, 0, 0.2703], ["Cu", "4b", 0.25, 0.3943, 0.2479], ["V", "4b", 0.25, 0.3911, 0.7486], ["S", "4b", 0.25, 0.296, 0.5118], ["S", "4b", 0.25, 0.4924, 0.5159], ["S", "8c", 0.0076, 0.3908, 0.9807]]}}, "values": {"volume_Å3_per_atom": 23.99, "density_g_per_cm3": 3.39, "formation_energy_eV_per_atom": -0.847, "band_gap_eV": 1.11, "least_direct_gap_eV": 1.21, "magnetic_order": "none"}, "measured": ["Measured at an unlisted temperature: a = 7.382 Å, b = 18.187 Å and c = 5.413 Å (Tillinski et al., Acta Crystallographica C, 2001; COD 2011900). The relaxed volume is 5.6% larger. In the measured cell, the relaxed fractional coordinates put every atom within 0.11 Å of its measured place."], "notes_on_the_results": {"notes": ["Relaxed RbCu₂VS₄: space group Ama2, 16 atoms in the primitive cell, 23.99 Å³ per atom, 3.39 g/cm³", "Neighbours: Rb has 9 S at 3.48 to 3.78 Å [2 more S at 4.37 Å]. Cu1 and Cu2 have 4 S at 2.30 to 2.32 Å and 2 V at 2.72 Å [CuS₄ tetrahedron, angles 102 to 117°]. V has 4 S (1 at 2.17, 2 at 2.20 and 1 at 2.23 Å) and 4 Cu at 2.72 Å [VS₄ tetrahedron]. S1 has 1 V at 2.17 Å, 1 Cu at 2.30 Å (V–S–Cu 75°) and 4 Rb (1 at 3.48, 1 at 3.55 and 2 at 3.78 Å). S2 has 1 V at 2.23 Å, 3 Cu at 2.32 Å and 1 Rb at 3.56 Å. S3 has 1 V at 2.20 Å, 2 Cu at 2.30 Å and 2 Rb at 3.58 and 3.76 Å. The shortest Cu–Cu distance is 3.77 Å.", "Formation energy: −0.847 eV per atom, from bcc Rb (space group Im-3m), fcc Cu (space group Fm-3m), bcc V (space group Im-3m) and orthorhombic S₈ (space group Fddd).", "Magnetism: no moments survive from a start with parallel spins.", "Band gap (PBE): 1.11 eV, indirect, from the zone-boundary point k = (0, 0.5, 0.5) to Γ. The least direct gap is 1.21 eV, at the zone-boundary point k = (0, 0.5, 0.5). Here k is in the reciprocal axes of the conventional cell."]}, "run_times": {"this_calculation": ["VASP, PBE single point, 2 runs (16 atoms): 63 s (20 k-points, spin-polarised, light settings) and 65 s (48 k-points) on 32 vCPUs (AMD EPYC).", "The learned potential PET-OMat, finite-difference Hessian to precondition DFT's relaxation (16 atoms): 12 s on 4 vCPUs (AMD EPYC).", "VASP, PBE relaxation (16 atoms, 20 k-points, 4 steps): 2.4 min on 32 vCPUs (AMD EPYC).", "VASP, PBE single point with band energies (16 atoms, 24 k-points, bands at 76 k-points): 3.2 min on 32 vCPUs (AMD EPYC).", "Together these used 4.1 vCPU-hours."]}}